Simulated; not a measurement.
{"series": "The ions of HfCpₙCl, in the gas", "what_changes": "the number of Cp ligands, n", "about": "These values are gathered from the members' own records, and the series may have further members that aren't given here. A pair of members is compared in the methods that have both. The methods disagree on it if two put it in opposite orders, each by more than any stated margin, and it's otherwise too close to tell if one is within that margin. Signs are counted likewise. A percentage is null where the mean size is within the margin. Agreement between methods doesn't show that they're right.", "quantities": [{"quantity": "the vertical ionisation energy, in eV", "methods_and_checks": ["Single points in PySCF, in a triple-zeta basis with diffuse functions (quadruple zeta for CCSD(T)), on ωB97X-D3(BJ) structures, with a shared spin–orbit shift and, unless the value is vertical, zero-point energy. A member may never have been made. The check that follows covers only the members that are marked as within it. On 24 measured vertical ionisation energies of transition metals' compounds (d⁰ and d¹⁰ halides and oxides, metallocenes and two carbonyls), ωB97M-V is off by a mean of 0.22 eV (2.3%), which passes the limit of 5% that was set beforehand, as do its trends."], "members": [{"member": "HfCl", "note": "The spin–orbit shift, which is only rough for a transition metal's ions, is 0.11 eV for this value. In ωB97M-V, HfCl⁺ at the neutral's structure is a mixture of spins (⟨S²⟩ is 0.46, against 0.00 for a pure singlet), and no energy is corrected for that. Its own record has more doubts.", "ωB97M-V": 7.12, "PBE0-D3(BJ)": 7.05, "r²SCAN-D4": 6.94, "B2GP-PLYP-D3(BJ)": 7.09, "CCSD(T)": 7.19}, {"member": "HfCpCl", "note": "The methods disagree on the spin of HfCpCl: the triplet is lower in r²SCAN-D4, by up to 0.03 eV. The relaxed HfCpCl is taken as the singlet in every method. In ωB97M-V, HfCpCl is a mixture of spins (⟨S²⟩ is 0.45, against 0.00 for a pure singlet), and no energy is corrected for that.", "ωB97M-V": 6.79, "PBE0-D3(BJ)": 6.72, "r²SCAN-D4": 6.83, "B2GP-PLYP-D3(BJ)": 6.64, "CCSD(T)": 6.73}, {"member": "HfCp2Cl", "ωB97M-V": 5.93, "PBE0-D3(BJ)": 5.95, "r²SCAN-D4": 6.05, "B2GP-PLYP-D3(BJ)": 5.89}], "agreement": {"margin": 0.05, "all methods": {"on_each_member's_sign": {"agree": 3, "disagree": 0}, "on_each_pair's_order": {"agree": 3, "disagree": 0}}, "PBE0-D3(BJ) against ωB97M-V": {"on_each_member's_sign": {"agree": 3, "disagree": 0}, "on_each_pair's_order": {"agree": 3, "disagree": 0}, "mean_difference": -0.04, "mean_absolute_difference_as_percent_of_the_mean_size": 0.8, "mean_absolute_difference_in_changes_between_members_as_percent_of_their_mean_size": 7.6}, "r²SCAN-D4 against ωB97M-V": {"on_each_member's_sign": {"agree": 3, "disagree": 0}, "on_each_pair's_order": {"agree": 3, "disagree": 0}, "mean_difference": -0.00667, "mean_absolute_difference_as_percent_of_the_mean_size": 1.7, "mean_absolute_difference_in_changes_between_members_as_percent_of_their_mean_size": 25.2}, "B2GP-PLYP-D3(BJ) against ωB97M-V": {"on_each_member's_sign": {"agree": 3, "disagree": 0}, "on_each_pair's_order": {"agree": 3, "disagree": 0}, "mean_difference": -0.0733, "mean_absolute_difference_as_percent_of_the_mean_size": 1.1, "mean_absolute_difference_in_changes_between_members_as_percent_of_their_mean_size": 10.1}, "CCSD(T) against ωB97M-V": {"on_each_member's_sign": {"agree": 2, "disagree": 0}, "on_each_pair's_order": {"agree": 1, "disagree": 0}, "mean_difference": 0.005, "mean_absolute_difference_as_percent_of_the_mean_size": 0.9, "mean_absolute_difference_in_changes_between_members_as_percent_of_their_mean_size": 39.4}}}, {"quantity": "the adiabatic ionisation energy, in eV", "methods_and_checks": ["Single points in PySCF, in a triple-zeta basis with diffuse functions (quadruple zeta for CCSD(T)), on ωB97X-D3(BJ) structures, with a shared spin–orbit shift and, unless the value is vertical, zero-point energy. A member may never have been made. Each ion has the lowest form that any start reached. Other isomers weren't searched for, and may lie lower. The check that follows covers only the members that are marked as within it. On 23 measured adiabatic ionisation energies of transition metals' compounds (small oxides, carbonyls, Cp compounds and three monofluorides), ωB97M-V is off by a mean of 0.22 eV (2.9%), which passes the limit of 5% that was set beforehand, as do its trends."], "members": [{"member": "HfCl", "note": "The spin–orbit shift, which is only rough for a transition metal's ions, is 0.11 eV for this value. In the reference determinant of B2GP-PLYP-D3(BJ), HfCl is a mixture of spins (⟨S²⟩ is 0.90, against 0.75 for a pure doublet), which makes B2GP-PLYP-D3(BJ) less sure. Its own record has more doubts.", "ωB97M-V": 6.98, "PBE0-D3(BJ)": 6.92, "r²SCAN-D4": 6.83, "B2GP-PLYP-D3(BJ)": 6.97, "CCSD(T)": 7.07}, {"member": "HfCpCl", "note": "The methods disagree on the spin of HfCpCl: the triplet is lower in r²SCAN-D4, by up to 0.03 eV. The relaxed HfCpCl is taken as the singlet in every method. In ωB97M-V, HfCpCl is a mixture of spins (⟨S²⟩ is 0.45, against 0.00 for a pure singlet), and no energy is corrected for that.", "ωB97M-V": 6.56, "PBE0-D3(BJ)": 6.43, "r²SCAN-D4": 6.44, "B2GP-PLYP-D3(BJ)": 6.46, "CCSD(T)": 6.56}, {"member": "HfCp2Cl", "ωB97M-V": 5.88, "PBE0-D3(BJ)": 5.9, "r²SCAN-D4": 6.0, "B2GP-PLYP-D3(BJ)": 5.86}], "agreement": {"margin": 0.05, "all methods": {"on_each_member's_sign": {"agree": 3, "disagree": 0}, "on_each_pair's_order": {"agree": 3, "disagree": 0}}, "PBE0-D3(BJ) against ωB97M-V": {"on_each_member's_sign": {"agree": 3, "disagree": 0}, "on_each_pair's_order": {"agree": 3, "disagree": 0}, "mean_difference": -0.0567, "mean_absolute_difference_as_percent_of_the_mean_size": 1.1, "mean_absolute_difference_in_changes_between_members_as_percent_of_their_mean_size": 13.6}, "r²SCAN-D4 against ωB97M-V": {"on_each_member's_sign": {"agree": 3, "disagree": 0}, "on_each_pair's_order": {"agree": 3, "disagree": 0}, "mean_difference": -0.05, "mean_absolute_difference_as_percent_of_the_mean_size": 2.0, "mean_absolute_difference_in_changes_between_members_as_percent_of_their_mean_size": 24.5}, "B2GP-PLYP-D3(BJ) against ωB97M-V": {"on_each_member's_sign": {"agree": 3, "disagree": 0}, "on_each_pair's_order": {"agree": 3, "disagree": 0}, "mean_difference": -0.0433, "mean_absolute_difference_as_percent_of_the_mean_size": 0.7, "mean_absolute_difference_in_changes_between_members_as_percent_of_their_mean_size": 8.2}, "CCSD(T) against ωB97M-V": {"on_each_member's_sign": {"agree": 2, "disagree": 0}, "on_each_pair's_order": {"agree": 1, "disagree": 0}, "mean_difference": 0.045, "mean_absolute_difference_as_percent_of_the_mean_size": 0.7, "mean_absolute_difference_in_changes_between_members_as_percent_of_their_mean_size": 21.4}}}, {"quantity": "the adiabatic electron affinity, in eV", "methods_and_checks": ["Single points in PySCF, in a triple-zeta basis with diffuse functions (quadruple zeta for CCSD(T)), on ωB97X-D3(BJ) structures, with a shared spin–orbit shift and, unless the value is vertical, zero-point energy. A member may never have been made. Each ion has the lowest form that any start reached. Other isomers weren't searched for, and may lie lower. The check that follows covers only the members that are marked as within it. On 36 measured adiabatic electron affinities of transition metals' compounds (mostly oxides and carbonyls, with only two halides), ωB97M-V is off by a mean of 0.20 eV (9.8%), which passes the limit of 12% that was set beforehand, as do its trends."], "members": [{"member": "HfCl", "note": "The spin–orbit shift, which is only rough for a transition metal's ions, is 0.14 eV for this value. In the reference determinant of B2GP-PLYP-D3(BJ), HfCl is a mixture of spins (⟨S²⟩ is 0.90, against 0.75 for a pure doublet), which makes B2GP-PLYP-D3(BJ) less sure.", "ωB97M-V": 0.33, "PBE0-D3(BJ)": 0.51, "r²SCAN-D4": 0.6, "B2GP-PLYP-D3(BJ)": 0.36, "CCSD(T)": 0.38}, {"member": "HfCpCl", "note": "The methods disagree on the spin of HfCpCl: the triplet is lower in r²SCAN-D4, by up to 0.03 eV. The relaxed HfCpCl is taken as the singlet in every method. In ωB97M-V, HfCpCl is a mixture of spins (⟨S²⟩ is 0.45, against 0.00 for a pure singlet), and no energy is corrected for that.", "ωB97M-V": 0.61, "PBE0-D3(BJ)": 0.62, "r²SCAN-D4": 0.69, "B2GP-PLYP-D3(BJ)": 0.72, "CCSD(T)": 0.8}, {"member": "HfCp2Cl", "ωB97M-V": 0.38, "PBE0-D3(BJ)": 0.39, "r²SCAN-D4": 0.44, "B2GP-PLYP-D3(BJ)": 0.48}], "agreement": {"margin": 0.05, "all methods": {"on_each_member's_sign": {"agree": 3, "disagree": 0}, "on_each_pair's_order": {"agree": 2, "disagree": 1}}, "PBE0-D3(BJ) against ωB97M-V": {"on_each_member's_sign": {"agree": 3, "disagree": 0}, "on_each_pair's_order": {"agree": 2, "disagree": 0, "too_close_to_tell": 1}, "mean_difference": 0.0667, "mean_absolute_difference_as_percent_of_the_mean_size": 15.2, "mean_absolute_difference_in_changes_between_members_as_percent_of_their_mean_size": 60.7}, "r²SCAN-D4 against ωB97M-V": {"on_each_member's_sign": {"agree": 3, "disagree": 0}, "on_each_pair's_order": {"agree": 2, "disagree": 0, "too_close_to_tell": 1}, "mean_difference": 0.137, "mean_absolute_difference_as_percent_of_the_mean_size": 31.1, "mean_absolute_difference_in_changes_between_members_as_percent_of_their_mean_size": 75.0}, "B2GP-PLYP-D3(BJ) against ωB97M-V": {"on_each_member's_sign": {"agree": 3, "disagree": 0}, "on_each_pair's_order": {"agree": 2, "disagree": 0, "too_close_to_tell": 1}, "mean_difference": 0.08, "mean_absolute_difference_as_percent_of_the_mean_size": 18.2, "mean_absolute_difference_in_changes_between_members_as_percent_of_their_mean_size": 28.6}, "CCSD(T) against ωB97M-V": {"on_each_member's_sign": {"agree": 2, "disagree": 0}, "on_each_pair's_order": {"agree": 1, "disagree": 0}, "mean_difference": 0.12, "mean_absolute_difference_as_percent_of_the_mean_size": 25.5, "mean_absolute_difference_in_changes_between_members_as_percent_of_their_mean_size": 50.0}}}, {"quantity": "the peak of the total cross section for ionisation by electrons, in Å²", "methods_and_checks": ["The binary-encounter-Bethe (BEB) model, on PySCF's Hartree–Fock orbitals with its threshold moved to DFT's ionisation energy, or on G₀W₀'s levels from ωB97X-D3(BJ). Both have core potentials beyond Ne. On 1 measured peak cross section of a transition metal's compound, BEB on Hartree–Fock's levels is off by 0.30 Å² (2.0%), but that is too few to judge."], "members": [{"member": "HfCl", "note": "In the reference determinant of B2GP-PLYP-D3(BJ), HfCl is a mixture of spins (⟨S²⟩ is 0.90, against 0.75 for a pure doublet), which makes B2GP-PLYP-D3(BJ) less sure.", "BEB on Hartree–Fock's levels": 9.36, "BEB on G₀W₀'s levels": 10.0}, {"member": "HfCpCl", "note": "The methods disagree on the spin of HfCpCl: the triplet is lower in r²SCAN-D4, by up to 0.03 eV. The relaxed HfCpCl is taken as the singlet in every method. In ωB97M-V, HfCpCl is a mixture of spins (⟨S²⟩ is 0.45, against 0.00 for a pure singlet), and no energy is corrected for that.", "BEB on Hartree–Fock's levels": 18.9, "BEB on G₀W₀'s levels": 21.1}, {"member": "HfCp2Cl", "BEB on Hartree–Fock's levels": 29.0, "BEB on G₀W₀'s levels": 33.1}], "agreement": {"BEB on G₀W₀'s levels against BEB on Hartree–Fock's levels": {"on_each_member's_sign": {"agree": 3, "disagree": 0}, "on_each_pair's_order": {"agree": 3, "disagree": 0}, "mean_difference": 2.31, "mean_absolute_difference_as_percent_of_the_mean_size": 12.1, "mean_absolute_difference_in_changes_between_members_as_percent_of_their_mean_size": 17.6}}}, {"quantity": "the mean static electronic polarisability, in Å³", "methods_and_checks": ["ωB97M-V without its VV10 term, in PySCF, with all electrons in x2c-TZVPPall and diffuse functions. The polarisability is the electronic part alone, from the dipole in small static fields. The check that follows covers only the members that are marked as within it. On 16 measured polarisabilities (of hydrides, halides, three metallocenes and OsO4), ωB97M-V is off by a mean of 0.31 Å³ (3.6%), which passes the limit of 6% that was set beforehand, as do its trends."], "members": [{"member": "HfCl", "note": "In the reference determinant of B2GP-PLYP-D3(BJ), HfCl is a mixture of spins (⟨S²⟩ is 0.90, against 0.75 for a pure doublet), which makes B2GP-PLYP-D3(BJ) less sure.", "ωB97M-V": 14.1}, {"member": "HfCpCl", "note": "The methods disagree on the spin of HfCpCl: the triplet is lower in r²SCAN-D4, by up to 0.03 eV. The relaxed HfCpCl is taken as the singlet in every method. In ωB97M-V, HfCpCl is a mixture of spins (⟨S²⟩ is 0.45, against 0.00 for a pure singlet), and no energy is corrected for that.", "ωB97M-V": 17.6}, {"member": "HfCp2Cl", "ωB97M-V": 22.7}]}]}